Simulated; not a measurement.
{"formula": "YCo3Si7", "space_group": "R-3c", "property": "electric field gradients and quadrupole couplings", "method": {"name": "r²SCAN", "program": "dft", "known_error": "In our tests on 74 crystals, 83 quadrupole couplings of various elements lay typically 10% from the measured ones, and within 25% four times in five, though small ones can be far off."}, "notes": ["The gradients are for atoms at rest. Vzz is the tensor's principal value of largest size. A coupling is the size of eQVzz/h, for the isotope's tabulated quadrupole moment Q (Stone, IAEA, INDC(NDS)-0833, 2021). A site's number counts its element's sites in the structure's order.", "The remaining notes are on the crystal's structure and ground state.", "r²SCAN puts the magnetic metals Cr, Fe and Co too low in energy beside many of their compounds, so one that has been made can seem unstable, most of all where that element is among its competing phases."], "caution": "Some of these results are doubtful; see the notes after them.", "values": {"sites": {"Y": {"Vzz_1e21_V_per_m2": 4.15, "asymmetry": 0.0}, "Co": {"Vzz_1e21_V_per_m2": -5.86, "asymmetry": 0.44, "Vzz_axis": "at 49° to its shortest bond (to Si)", "isotope": "59Co", "quadrupole_coupling_size_MHz": 59.5, "highest_NQR_line_MHz": 12.5}, "Si1": {"Vzz_1e21_V_per_m2": 3.28, "asymmetry": 0.0}, "Si2": {"Vzz_1e21_V_per_m2": 4.37, "asymmetry": 0.68}}}, "structure": {"cell": {"a": 7.295, "c": 18.954}, "sites": [["Y", "6b", 0, 0, 0], ["Co", "18e", 0.3199, 0, 0.25], ["Si", "6a", 0, 0, 0.25], ["Si", "36f", 0.0116, 0.2083, 0.1372]], "relaxed_in": "r²SCAN", "starting_structure": "a guess, made by putting other elements into a known structure and scaling its cell"}, "ground_state": {"method": "r²SCAN", "program": "dft", "energy_above_hull_meV_per_atom": 56, "magnetic_order": "none"}, "notes_on_the_results": {"notes": ["By Löwdin's projections, Co's d orbitals hold 8.05 electrons, and dxy + dx²−y² − (dxz + dyz)/2 − dz² is −0.21, with z along the axis of Vzz. These counts move charge from anions to cations, so they compare only between sites with like neighbours, and to about 0.03 electron. A positive imbalance makes Vzz more positive, but uneven p orbitals, which aren't counted, often outweigh it.", "At Y, Si1 and Si2, a coarser mesh of k-points may change the gradient by up to a quarter, or by 0.04 × 10²¹ V/m² where it is small."]}, "run_times": {"this_property": ["r²SCAN single point with electric field gradients, 2 runs (22 atoms): 12 s (7×7×7 k-mesh) and 15 s (9×9×9 k-mesh) on 16 vCPUs (AMD EPYC).", "r²SCAN single point (22 atoms, 7×7×7 k-mesh): 16 s on 16 vCPUs (AMD EPYC).", "Together these used 11 vCPU-minutes."]}}